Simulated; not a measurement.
{"title": "Selective deposition: binding and first reactions of aniline on amorphous Al₂O₃ with 7.2 F per nm²", "notation": "A star marks what is bound to the surface.", "series": [{"series": "Selective deposition: aniline on each surface", "what_changes": "the surface"}, {"series": "Selective deposition: each inhibitor on amorphous Al₂O₃ with 7.2 F per nm²", "what_changes": "the inhibitor"}], "method": {"slab": "The slab was cut from a glass that the learned potential PET-MAD-S 1.6 quenched from the melt, and that r²SCAN+rVV10 relaxed to zero stress. Its lower part is held, and carries three split water molecules. That potential placed the water, and annealed the slab, and r²SCAN+rVV10 then chose among several forms. The top's F atoms took the places of the hydroxyls from four split water molecules. For this record DFT relaxed all but the 52 held atoms of the slab's 103 (Al₃₆H₆O₅₃F₈), in a periodic cell of 10.36 by 10.70 Å at 90° (1.11 nm²) that is 32.5 Å high.", "dft": "Plane-wave PAW DFT, with a cutoff of 570 eV (around which the plane waves fade out), the Γ point alone, Gaussian smearing of 0.01 eV and a dipole correction. Each gas is one molecule in a box, at the same cutoff. Structures were converged on r²SCAN+rVV10's own forces, to 0.03 eV/Å unless a doubt says otherwise, by our optimiser, in which a learned potential only chooses the next point. Each energy is then a single point with a search for lower electronic states, magnetic ones included. The values in HSE06-D3(BJ), optB88-vdW, rev-vdW-DF2 and ωB97M-V are such single points on r²SCAN+rVV10's structures, and not those methods' own minima or saddles.", "search_for_poses": "Poses of the whole molecule were proposed by the learned potential PET-MAD-S 1.6.0 and another learned potential, from 240 starts and by brief heating. DFT relaxed 6 of the lowest. The bound state is the lowest that stayed whole, of those and of the reactions' own starts, and a lower one may exist.", "search_for_reactions": "The sorts of reaction were chosen by rule, from the molecule's groups and the face's sites. Each was searched with the potential PET-MAD (PET-MAD-S 1.6, learned from r²SCAN without spin), with D3(BJ) added, from many docked starts at a few sites of each kind and from the lowest poses, by climbing from half-made bonds and by driving them. A second search with a learned potential proposed further paths. DFT followed the likeliest paths of the likeliest sorts, going by their tops and by how firmly their products are held. A product is its own path's, and a lower one may lie at another site. A saddle has a negative curvature in DFT, and was followed down on both sides. No barrier was searched for between the gas, the bound state and a path's own start. A lower path, or another reaction altogether, may exist.", "warnings": "The optimiser's points go through the program's interface for dynamics, which can warn of a trajectory's energy whenever the search jumps to an unrelated structure. A real change of electronic state at a given structure shows against its single point, and is then listed as a doubt.", "states": "All of these are r²SCAN+rVV10's, unless a key names another method. An atom's number is its place in the cell, and a bonded neighbour is any atom within about 1.3 times the sum of the covalent radii, which at a saddle can be a mere contact. Energies count from the surface before the step, with any arriving gas far away. An imaginary wavenumber is from DFT's curvature along a direction that the optimiser's model gave, so its size is a lower limit. A slab's gap and edges are those of the whole thin slab at its k-points, surface states and underside included, so they aren't the material's own. Where a molecule has no bound empty level, its LUMO is a state of its box. The dipole is the whole cell's, and is positive where its positive end is on top. Lists of vibrations hold the other atoms still, and so can give a smaller imaginary one. Positions are those of the molecule and the atoms that hold it, with the vacuum along +z."}, "known_errors": ["This method's transition states missed our check against measurements: r²SCAN+rVV10 put 18 of 19, mostly of small molecules on silicon and metals, lower against the gas than experiments do, and was off by 0.38 eV on average (76% of their mean size, or 3.7 decades in a rate at 250 °C), and rev-vdW-DF2 by 0.30 eV (59%). A second check judged r²SCAN+rVV10's mean errors by pass marks that we fixed beforehand. Its measurements are mostly of small molecules, and its desorptions mostly of weakly bound ones, near 200 K. The 55 free-energy barriers to desorption from metals were 22% off, mostly too high, which passes, but is no better than guessing one value for all (rev-vdW-DF2 was 30% off, mostly too low, and misses). Without Au and Ag r²SCAN+rVV10's error is 32%, which would miss. The 31 on bare oxides and graphite were 18% off, which passes (rev-vdW-DF2 was 29% off, and misses). The 20 prefactors of desorption were 1.5 decades off, mostly too high, which only just passes, but is no better than guessing one value for all. The 16 free-energy barriers to a first reaction on metals were 26% off, mostly too low, which misses (rev-vdW-DF2 was 26% off, mostly too low, and misses). The 14 free-energy barriers to a layer's decomposition on metals were 51% off, mostly too high, which misses, and is no better than guessing one value for all (rev-vdW-DF2 was 50% off, and misses). The worst was four times too high, in a perfect layer that left its fragments no free site, and 3 more layers gave no value. The 10 chances that a precursor reacts at a collision were 4.2 decades off, too high in 8, which misses, and is no better than guessing one value for all (rev-vdW-DF2 was 4.0 decades off, too high in 8, and misses). About half of those references are our estimates from the dose that saturates a face, whereas the calculation is for its best site. The 12 chances that H₂ or CH₄ reacts at a collision with a metal were 1.6 decades off, too high in 12, which passes (rev-vdW-DF2 was 1.0 decades off, too high in 10, and passes). The 43 full layers' densities were 27% off, which misses. On metals the outcome was right for 42 of 43 molecules that react on heating, and 18 of 27 that leave whole, which misses. Another 5 of its slowest cases hadn't ended. No rate was checked for a precursor of Mo, Ru or Hf, on a native oxide, or for any precursor on a layer.", "In r²SCAN+rVV10, 39 bound states moved by 0.02 eV on average (1% of the binding), and by 0.2 eV at most. The tops of 34 fastest reactions moved by 0.11 eV (11% of the barrier): four were lower by 0.1 to 0.5 eV, and three were higher, the worst by 0.8 and 1.2 eV. Once a slower reaction's top fell by 0.5 eV, which made it the fastest. Both searches share their potentials and their rules for sites, so they can miss the same path.", "Outside the rates, energies are electronic ones, extrapolated to no smearing, with no zero-point, thermal or entropy terms and no spin–orbit coupling. They hold for this slab and coverage, and the slab's size wasn't varied for this case.", "The face is one ideal slab, without steps, defects or impurities other than any that its description names, and it carries one such molecule in each cell.", "These are calculated steps on ideal slabs, and no forecast of whether or where a film grows, even where the methods agree. A rule that we built on such steps called 22 of 50 published cases of selective deposition rightly (44%), where always saying “no selectivity” gets 25.", "The fluorinated Al₂O₃ slab isn't in its lowest form. The values here count from the slab as it was prepared, unless they say otherwise."], "doubts": ["This is one patch of 1.1 nm² of one glass, whose sites differ from each other and from other patches'.", "Some of these results are doubtful; see the notes after them."], "binding": {"value": {"quantity": "adsorption energy, which is negative where it binds. With its sign turned it's the barrier to desorption, if none lies in the way of adsorption", "eV": {"r²SCAN+rVV10": -2.01, "HSE06-D3(BJ)": -2.12, "optB88-vdW": -2.09, "rev-vdW-DF2": -1.87, "ωB97M-V": -2.11}, "agreement": "The slab's 5 methods with dispersion agree on the sign, and span 0.25 eV, or 12% of r²SCAN+rVV10's value."}, "relaxed_poses_above_the_lowest_in_r²SCAN+rVV10_eV": "0.00, 0.00, 0.00, 0.00, 0.64, 0.70. These are the relaxations' own energies, before any search for a lower magnetic state.", "held_by": "1 bond between its N and the face's Al", "shortest_distances_Å": {"its N to the face's Al": 2.03}, "its_most_stretched_bond": "N–C, by 5%", "states": {"the surface alone": {"bonded_neighbours_Å": {"Al89": "F71 1.79, O81 1.80, O78 1.88, O90 1.88, O56 1.88"}, "bader_charges_e": {"Al89": 2.6}, "gap_eV": {"r²SCAN+rVV10": 4.51, "HSE06-D3(BJ)": 5.56}, "band_edges_from_the_vacuum_eV": {"r²SCAN+rVV10": {"highest_filled": -8.38, "lowest_empty": -3.87}, "HSE06-D3(BJ)": {"highest_filled": -9.28, "lowest_empty": -3.71}}, "dipole_e_Å": -1.35}, "the free molecule": {"bonded_neighbours_Å": {"N104": "H111 1.01, H112 1.01, C105 1.39", "H112": "N104 1.01"}, "bader_charges_e": {"N104": -1.15, "H112": 0.39}, "homo_lumo_gap_eV": {"r²SCAN+rVV10": 4.29, "HSE06-D3(BJ)": 5.05}}, "the bound molecule": {"bonded_neighbours_Å": {"Al89": "O81 1.83, O90 1.87, O78 1.92, O56 2.13, F71 1.83, N104 2.03", "N104": "H111 1.02, H112 1.02, C105 1.45, Al89 2.03", "H112": "N104 1.02"}, "bader_charges_e": {"Al89": 2.6, "N104": -1.25, "H112": 0.44, "sum over the atoms from the gas": 0.07}, "gap_eV": {"r²SCAN+rVV10": 3.76, "HSE06-D3(BJ)": 4.37}, "dipole_e_Å": -0.9}}, "vibrations": {"method": "r²SCAN+rVV10, harmonic, with imaginary wavenumbers written as negative", "moving_atoms": "C6H7N", "zero_point_energy_less_the_reactants_eV": 0.1, "wavenumbers_per_cm": [3498, 3389, 3192, 3178, 3166, 3157, 3150, 1640, 1634, 1633, 1525, 1502, 1381, 1367, 1229, 1206, 1186, 1179, 1148, 1097, 1049, 1021, 1015, 994, 929, 857, 812, 776, 720, 697, 628, 557, 545, 420, 394, 365, 202, 116, 97, 85, 59, 23]}, "positions_Å": "O56 8.63 5.93 13.51; F71 9.03 6.75 15.87; O78 6.49 7.04 14.82; O81 6.19 4.62 14.97; Al89 7.66 5.62 15.39; O90 8.77 4.11 15.37; N104 7.17 5.52 17.36; C105 5.78 5.83 17.67; C106 4.84 4.81 17.70; C107 3.50 5.12 17.94; C108 3.12 6.44 18.15; C109 4.07 7.45 18.11; C110 5.41 7.15 17.86; H111 7.79 6.12 17.90; H112 7.38 4.55 17.63; H113 5.15 3.78 17.54; H114 2.77 4.32 17.95; H115 2.08 6.68 18.33; H116 3.78 8.48 18.25; H117 6.15 7.95 17.80"}, "reactions": [{"sort": "condensation of its N–H with the face's F", "equation": "F* + aniline → NHPh* + HF", "reacting_bonds": {"where_the_path's_search_began": "in place of a F atom bonded to one Al", "bonds_to_form": ["H111–F102", "N104–Al75"], "bonds_to_break": ["H111–N104"], "bonds_free_to_break_or_stay": ["F102–Al75"]}, "outcome": "One saddle was found on the path.", "values": [{"quantity": "barrier, from the bound molecule to the highest saddle", "eV": {"r²SCAN+rVV10": 2.27, "HSE06-D3(BJ)": 2.25, "optB88-vdW": 2.29, "rev-vdW-DF2": 2.23, "ωB97M-V": 2.34}, "agreement": "The slab's 5 methods with dispersion span 0.11 eV, or 5% of r²SCAN+rVV10's value."}, {"quantity": "energy of the highest saddle, from the reactants apart", "eV": {"r²SCAN+rVV10": 0.26, "HSE06-D3(BJ)": 0.13, "optB88-vdW": 0.2, "rev-vdW-DF2": 0.36, "ωB97M-V": 0.23}, "agreement": "The slab's 5 methods with dispersion agree on the sign, and span 0.23 eV, or 88% of r²SCAN+rVV10's value."}, {"quantity": "reaction energy with all the products on the surface, from the reactants apart", "eV": {"r²SCAN+rVV10": 0.25, "HSE06-D3(BJ)": 0.09, "optB88-vdW": 0.17, "rev-vdW-DF2": 0.34, "ωB97M-V": 0.19}, "agreement": "The slab's 5 methods with dispersion agree on the sign, and span 0.25 eV, or 100% of r²SCAN+rVV10's value."}, {"quantity": "reaction energy with the by-product in the gas, from the reactants apart", "eV": {"r²SCAN+rVV10": 0.68, "HSE06-D3(BJ)": 0.45, "optB88-vdW": 0.57, "rev-vdW-DF2": 0.7, "ωB97M-V": 0.55}, "agreement": "The slab's 5 methods with dispersion agree on the sign, and span 0.25 eV, or 37% of r²SCAN+rVV10's value."}, {"quantity": "desorption energy of the by-product, which includes the surface's relaxation afterwards, with no barrier searched for", "eV": {"r²SCAN+rVV10": 0.43, "HSE06-D3(BJ)": 0.36, "optB88-vdW": 0.4, "rev-vdW-DF2": 0.36, "ωB97M-V": 0.36}, "agreement": "The slab's 5 methods with dispersion agree on the sign, and span 0.07 eV, or 16% of r²SCAN+rVV10's value."}], "states": [{"state": "the path's start", "is": "a minimum", "energy_eV": -0.72, "lengths_Å": {"H111–F102": 2.34, "N104–Al75": 2.03, "H111–N104": 1.02, "F102–Al75": 1.71}, "bonded_neighbours_Å": {"Al75": "F102 1.71, F100 1.79, O90 1.81, O77 2.01, N104 2.03", "F102": "Al75 1.71", "N104": "H112 1.02, H111 1.02, C105 1.45, Al75 2.03", "H111": "N104 1.02"}, "bader_charges_e": {"Al75": 2.6, "F102": -0.89, "N104": -1.25, "H111": 0.43, "sum over the atoms from the gas": 0.07}, "gap_eV": {"r²SCAN+rVV10": 3.96, "HSE06-D3(BJ)": 4.58}, "dipole_e_Å": -0.84}, {"state": "the saddle", "is": "a saddle", "energy_eV": 0.26, "lengths_Å": {"H111–F102": 1.01, "N104–Al75": 1.87, "H111–N104": 1.56, "F102–Al75": 2.31}, "angles_deg": {"N104–H111–F102": 145, "Al75–F102–H111": 67, "H111–N104–Al75": 76, "F102–Al75–N104": 71}, "imaginary_wavenumber_per_cm": 77, "bonded_neighbours_Å": {"Al75": "F100 1.75, F102 2.31, O90 1.78, O77 1.86, N104 1.87", "F102": "H111 1.01, Al75 2.31", "N104": "H112 1.02, C105 1.41, Al75 1.87", "H111": "F102 1.01"}, "bader_charges_e": {"Al75": 2.58, "F102": -0.79, "N104": -1.49, "H111": 0.68}, "gap_eV": {"r²SCAN+rVV10": 2.69, "HSE06-D3(BJ)": 3.3}, "dipole_e_Å": -1.11}, {"state": "the path's end", "is": "a minimum", "energy_eV": 0.25, "lengths_Å": {"H111–F102": 0.97, "N104–Al75": 1.84, "H111–N104": 1.67, "F102–Al75": 2.68}, "bonded_neighbours_Å": {"Al75": "F100 1.74, O90 1.77, O77 1.84, N104 1.84", "F102": "H111 0.97", "N104": "H112 1.02, C105 1.41, Al75 1.84", "H111": "F102 0.97"}, "bader_charges_e": {"Al75": 2.57, "F102": -0.78, "N104": -1.5, "H111": 0.69}, "gap_eV": {"r²SCAN+rVV10": 2.57, "HSE06-D3(BJ)": 3.18}, "dipole_e_Å": -1.24}, {"state": "the surface after the step", "is": "a minimum", "lengths_Å": {"N104–Al75": 1.81}, "bonded_neighbours_Å": {"Al75": "F100 1.73, O90 1.79, O77 1.84, N104 1.81", "N104": "H112 1.02, C105 1.38, Al75 1.81"}, "bader_charges_e": {"Al75": 2.57, "N104": -1.54}, "gap_eV": {"r²SCAN+rVV10": 2.07, "HSE06-D3(BJ)": 2.66}, "band_edges_from_the_vacuum_eV": {"r²SCAN+rVV10": {"highest_filled": -5.61, "lowest_empty": -3.54}, "HSE06-D3(BJ)": {"highest_filled": -6.04, "lowest_empty": -3.39}}, "dipole_e_Å": -1.16}, {"state": "the leaving gas", "is": "a molecule of HF", "lengths_Å": {"H111–F102": 0.92}, "bonded_neighbours_Å": {"F102": "H111 0.92", "H111": "F102 0.92"}, "bader_charges_e": {"F102": -0.72, "H111": 0.72}, "homo_lumo_gap_eV": {"r²SCAN+rVV10": 9.74, "HSE06-D3(BJ)": 10.74}}], "vibrations_at_its_top": {"method": "r²SCAN+rVV10, harmonic, with imaginary wavenumbers written as negative", "moving_atoms": "C6H7AlFN", "zero_point_energy_less_the_reactants_eV": -0.03, "wavenumbers_per_cm": [3483, 3175, 3167, 3159, 3148, 3141, 2471, 1631, 1616, 1522, 1499, 1400, 1368, 1307, 1267, 1203, 1176, 1102, 1093, 1063, 1049, 1016, 1002, 989, 907, 872, 854, 781, 725, 709, 668, 626, 564, 530, 495, 426, 413, 373, 274, 229, 168, 137, 117, 104, 88, 82, 39, -37]}, "positions_Å": {"the saddle": "Al75 9.29 2.63 16.25; O77 9.53 1.23 15.05; O90 8.74 4.07 15.37; F100 8.22 1.54 17.11; F102 8.89 3.86 18.16; N104 10.82 2.61 17.31; C105 12.02 3.35 17.36; C106 11.99 4.75 17.39; C107 13.16 5.47 17.57; C108 14.39 4.82 17.67; C109 14.43 3.43 17.60; C110 13.25 2.70 17.45; H111 9.77 3.37 18.18; H112 11.01 1.65 17.57; H113 11.03 5.27 17.35; H114 13.12 6.55 17.65; H115 15.30 5.38 17.83; H116 15.37 2.90 17.67; H117 13.29 1.62 17.42", "the surface after the step": "Al75 9.44 2.61 16.15; O77 9.51 1.17 15.01; O90 8.78 4.09 15.40; F100 8.29 1.75 17.11; N104 11.09 2.62 16.91; C105 12.09 3.50 17.26; C106 11.86 4.89 17.32; C107 12.89 5.76 17.66; C108 14.17 5.29 17.93; C109 14.40 3.92 17.88; C110 13.38 3.04 17.55; H112 11.38 1.66 17.12; H113 10.86 5.27 17.15; H114 12.68 6.82 17.74; H115 14.96 5.98 18.20; H116 15.39 3.52 18.09; H117 13.58 1.97 17.52"}}, {"sort": "scission of its N–H bond", "equation": "aniline → NHPh* + H*, by N–H scission", "reacting_bonds": {"where_the_path's_search_began": "with the molecule's H brought to an O atom bonded to three Al, and its N to an Al atom bonded to one F and four O, across the bond between those", "bonds_to_form": ["H112–O90", "N104–Al89"], "bonds_to_break": ["N104–H112"], "bonds_free_to_break_or_stay": ["O90–Al89"]}, "outcome": "One saddle was found on the path.", "values": [{"quantity": "barrier, from the bound molecule to the highest saddle", "eV": {"r²SCAN+rVV10": 1.88, "HSE06-D3(BJ)": 1.91, "optB88-vdW": 1.84, "rev-vdW-DF2": 1.79, "ωB97M-V": 1.92}, "agreement": "The slab's 5 methods with dispersion span 0.13 eV, or 7% of r²SCAN+rVV10's value."}, {"quantity": "energy of the highest saddle, from the reactants apart", "eV": {"r²SCAN+rVV10": -0.13, "HSE06-D3(BJ)": -0.21, "optB88-vdW": -0.26, "rev-vdW-DF2": -0.08, "ωB97M-V": -0.19}, "agreement": "The slab's 5 methods with dispersion agree on the sign, and span 0.18 eV, or 138% of r²SCAN+rVV10's value."}, {"quantity": "reaction energy with all the products on the surface, from the reactants apart", "eV": {"r²SCAN+rVV10": -0.4, "HSE06-D3(BJ)": -0.47, "optB88-vdW": -0.54, "rev-vdW-DF2": -0.31, "ωB97M-V": -0.49}, "agreement": "The slab's 5 methods with dispersion agree on the sign, and span 0.23 eV, or 58% of r²SCAN+rVV10's value."}], "states": [{"state": "the saddle", "is": "a saddle", "energy_eV": -0.13, "lengths_Å": {"H112–O90": 0.98, "N104–Al89": 1.8, "N104–H112": 2.16, "O90–Al89": 2.76}, "angles_deg": {"N104–H112–O90": 145, "Al89–O90–H112": 53, "H112–N104–Al89": 71, "O90–Al89–N104": 80}, "imaginary_wavenumber_per_cm": 92, "bonded_neighbours_Å": {"Al89": "F71 1.79, O78 1.79, O81 1.81, N104 1.80", "O90": "H112 0.98, Al75 1.80, Al54 2.02", "N104": "H111 1.01, C105 1.42, Al89 1.80", "H112": "O90 0.98"}, "bader_charges_e": {"Al89": 2.57, "O90": -1.51, "N104": -1.52, "H112": 0.61, "sum over the atoms from the gas": -0.17}, "gap_eV": {"r²SCAN+rVV10": 2.31, "HSE06-D3(BJ)": 2.93}, "dipole_e_Å": -1.12, "other_bonds_since_the_reactants": "O56–Al89 parted"}, {"state": "the path's end", "is": "a minimum", "energy_eV": -0.4, "lengths_Å": {"H112–O90": 0.97, "N104–Al89": 1.8, "N104–H112": 3.73, "O90–Al89": 2.85}, "bonded_neighbours_Å": {"Al89": "F71 1.78, N104 1.80, O78 1.81, O81 1.81", "O90": "H112 0.97, Al75 1.81, Al54 2.00", "N104": "H111 1.01, C105 1.41, Al89 1.80", "H112": "O90 0.97"}, "bader_charges_e": {"Al89": 2.57, "O90": -1.49, "N104": -1.5, "H112": 0.62, "sum over the atoms from the gas": -0.17}, "gap_eV": {"r²SCAN+rVV10": 2.25, "HSE06-D3(BJ)": 2.89}, "dipole_e_Å": -1.17, "other_bonds_since_the_reactants": "O56–Al89 parted"}]}], "rates": {"about": "Rates are by transition-state theory, from each named method's energies on r²SCAN+rVV10's structures, with a value for each temperature. The spread is the range of the methods' logarithms. rev-vdW-DF2 and optB88-vdW are close kin, so their agreement shows little. Gases are ideal, with their translation, rigid rotation, symmetry number and spin. Calculated vibrations are r²SCAN+rVV10's harmonic ones, of the whole molecule and of the surface's light atoms that it engages. A small imaginary one counts as real, and any under 50 cm⁻¹ is raised to that. Estimated vibrations come from a rule of ours, which turns a gas's rigid motions into soft vibrations and is fitted to calculated ones, so their prefactors are only typical ones. On 919 calculated states, most of them outside that fit, it misses the free energy's thermal part by 12% on average (about 13-fold in a rate at 280 °C), and by far more with bulky ligands, so it's shifted to match a like calculated state where there is one. Every site is taken to cover 0.2 nm², to match the calculated one, to ignore its neighbours and to trap each molecule that strikes it while it's empty. Desorption follows from that by detailed balance. “At once” marks a constant over kT/h, about 10¹³ s⁻¹, where this theory fails and no spread is given. A reaction's rate is how fast an unreacted site is converted for good, if that were its only reaction. A product can fall back until its by-product leaves, or until a further step uses it up, which is assumed to take a second. Only the time that a site spends unreacted is counted, so a rate can exceed that step's. The rate includes the wait for a molecule, so it can't exceed the collisions, and methods that all reach that limit may still differ on the barrier. Tunnelling, other conformers and a weakly bound molecule's free gliding are left out, so the spread isn't the whole error. These are single steps on an ideal face, and not rates of growth.", "celsius": [150, 250, 350, 450], "gas_pressure_Pa": 10, "log10_collisions_with_a_site_per_second": [4.4, 4.4, 4.3, 4.3], "the_whole_molecule": {"vibrations": "calculated", "entropy_of_adsorption_J_per_mol_K_at_250_C_and_1_bar": -193, "desorption": {"log10_prefactor_per_second_at_250_C": 18.2, "arrhenius_activation_energy_eV_at_250_C": {"r²SCAN+rVV10": 1.87, "rev-vdW-DF2": 1.73, "optB88-vdW": 1.95, "HSE06-D3(BJ)": 1.98, "ωB97M-V": 1.98}, "log10_rate_constant_per_second": {"r²SCAN+rVV10": [-4.0, 0.2, 3.1, 5.2], "rev-vdW-DF2": [-2.4, 1.5, 4.2, 6.1], "optB88-vdW": [-5.1, -0.6, 2.4, 4.6], "HSE06-D3(BJ)": [-5.4, -0.8, 2.2, 4.4], "ωB97M-V": [-5.3, -0.8, 2.2, 4.4], "spread": [3.0, 2.3, 2.0, 1.7]}}, "log10_share_of_sites_taken_if_it_did_not_react": {"r²SCAN+rVV10": [0.0, 0.0, 0.0, -0.9], "rev-vdW-DF2": [0.0, 0.0, -0.2, -1.8], "optB88-vdW": [0.0, 0.0, 0.0, -0.4], "HSE06-D3(BJ)": [0.0, 0.0, 0.0, -0.3], "ωB97M-V": [0.0, 0.0, 0.0, -0.4], "spread": [0.0, 0.0, 0.2, 1.5]}}, "reactions": [{"equation": "F* + aniline → NHPh* + HF", "vibrations": "calculated", "over_its_transition_state_from_the_bound_molecule": {"log10_prefactor_per_second_at_250_C": 13.0, "arrhenius_activation_energy_eV_at_250_C": {"r²SCAN+rVV10": 2.17, "rev-vdW-DF2": 2.14, "optB88-vdW": 2.2, "HSE06-D3(BJ)": 2.15, "ωB97M-V": 2.24}, "log10_rate_constant_per_second": {"r²SCAN+rVV10": [-12.8, -7.9, -4.5, -2.1], "rev-vdW-DF2": [-12.5, -7.6, -4.3, -1.9], "optB88-vdW": [-13.2, -8.2, -4.8, -2.3], "HSE06-D3(BJ)": [-12.7, -7.8, -4.4, -2.0], "ωB97M-V": [-13.7, -8.6, -5.2, -2.6], "spread": [1.2, 1.0, 0.9, 0.7]}}, "log10_reverse_rate_constant_per_second": {"r²SCAN+rVV10": [12.2, 12.2, 12.1, 12.1], "rev-vdW-DF2": [12.0, 12.0, 12.0, 12.0], "optB88-vdW": [11.9, 12.0, 12.0, 12.0], "HSE06-D3(BJ)": [11.8, 11.8, 11.9, 11.9], "ωB97M-V": [11.9, 11.9, 11.9, 11.9], "spread": [0.4, 0.4, 0.2, 0.2]}, "desorption_of_its_by_product": {"log10_prefactor_per_second_at_250_C": 15.2, "arrhenius_activation_energy_eV_at_250_C": {"r²SCAN+rVV10": 0.36, "rev-vdW-DF2": 0.29, "optB88-vdW": 0.32, "HSE06-D3(BJ)": 0.29, "ωB97M-V": 0.29}, "log10_rate_constant_per_second": {"r²SCAN+rVV10": [10.8, 11.7, 12.2, 12.6], "rev-vdW-DF2": [11.7, 12.4, 12.8, 13.1], "optB88-vdW": [11.3, 12.0, 12.5, 12.9], "HSE06-D3(BJ)": [11.7, 12.4, 12.8, 13.1], "ωB97M-V": [11.7, 12.4, 12.8, 13.1], "spread": [0.9, 0.7, 0.6, 0.5]}}, "log10_chance_that_a_colliding_molecule_reacts_before_it_leaves": {"r²SCAN+rVV10": [-10.2, -8.8, -7.9, -7.4], "rev-vdW-DF2": [-10.5, -9.3, -8.6, -8.1], "optB88-vdW": [-8.8, -7.8, -7.3, -6.9], "HSE06-D3(BJ)": [-7.6, -7.0, -6.7, -6.4], "ωB97M-V": [-8.8, -7.9, -7.4, -7.1], "spread": [2.9, 2.3, 1.9, 1.7]}, "log10_rate_per_site_per_second_if_it_were_the_only_reaction": {"r²SCAN+rVV10": [-14.2, -8.5, -4.8, -3.2], "rev-vdW-DF2": [-13.0, -7.8, -4.6, -3.8], "optB88-vdW": [-13.9, -8.4, -4.9, -2.8], "HSE06-D3(BJ)": [-13.0, -7.9, -4.5, -2.4], "ωB97M-V": [-14.1, -8.8, -5.2, -3.0], "spread": [1.2, 1.0, 0.7, 1.4]}}, {"equation": "aniline → NHPh* + H*, by N–H scission", "note": "By r²SCAN+rVV10 at 150 °C its product mostly falls back, so its rate rests on the assumed further step, and would be higher if that is quicker.", "vibrations": "calculated and estimated", "over_its_transition_state_from_the_bound_molecule": {"log10_prefactor_per_second_at_250_C": 13.0, "log10_rate_constant_per_second": {"r²SCAN+rVV10": [-8.9, -4.7, -1.8, 0.2], "rev-vdW-DF2": [-7.8, -3.9, -1.2, 0.8], "optB88-vdW": [-8.4, -4.3, -1.5, 0.5], "HSE06-D3(BJ)": [-9.2, -5.0, -2.1, 0.0], "ωB97M-V": [-9.4, -5.1, -2.2, -0.1], "spread": [1.6, 1.2, 1.0, 0.9]}}, "log10_rate_per_site_per_second_if_it_were_the_only_reaction": {"r²SCAN+rVV10": [-18.1, -14.7, -12.4, -11.6], "rev-vdW-DF2": [-17.6, -14.3, -12.3, -12.2], "optB88-vdW": [-17.6, -14.2, -12.0, -10.8], "HSE06-D3(BJ)": [-18.7, -15.1, -12.7, -11.3], "ωB97M-V": [-18.4, -14.9, -12.5, -11.2], "spread": [1.1, 0.9, 0.7, 1.4]}}]}, "notes_on_the_results": {"doubts": ["The face has rearranged under the bound molecule, in that 1 of its Al–F bonds parted. The binding includes that, and no barrier to it was searched for."]}, "run_times": ["placing of the adsorbate's starts, by geometry alone: 4 s on 4 vCPUs (AMD EPYC).", "relaxations with a learned potential, and not DFT, 2 runs (117 atoms): 3 to 40 s each on one shared H100.", "anneals by molecular dynamics, and relaxations with a learned potential, and not DFT, 3 runs (115 to 117 atoms): 14 to 61 s each on one shared H100.", "search for poses with the learned potential PET-MAD-S 1.6.0 and D3 (117 atoms): 1,603 s on 16 vCPUs (AMD EPYC).", "r²SCAN+rVV10 relaxation, with the learned potential PET-MAD choosing the steps, 12 runs (103 to 117 atoms): 33 to 286 s each on 16 vCPUs (AMD EPYC, Intel Xeon).", "r²SCAN+rVV10 single point, with a search for lower electronic states, 13 runs (103 to 117 atoms): 36 to 383 s each on 16 vCPUs (AMD EPYC, Intel Xeon).", "r²SCAN+rVV10 relaxation of a molecule in the DFT code, with the learned potential PET-MAD choosing the steps, 2 runs (2 to 14 atoms): 15 to 22 s each on 8 vCPUs (AMD EPYC).", "r²SCAN+rVV10 single point of a molecule in the DFT code, with a search for lower electronic states, 2 runs (2 to 14 atoms): 15 to 82 s each on 8 vCPUs (AMD EPYC).", "search for the step's paths with the learned potential PET-MAD and D3(BJ), 2 runs (117 atoms): 3,634 to 5,666 s each on 16 vCPUs (AMD EPYC, Intel Xeon).", "first guesses at the step's saddles with the learned potential PET-MAD and D3(BJ), 2 runs (117 atoms): 610 to 752 s each on 16 vCPUs (AMD EPYC).", "searches for saddles and their ends with a learned potential, and not DFT, 6 runs (117 atoms): 35 to 453 s each on one shared H100.", "turning groups about their bonds, with no energies, 2 runs: 3 s each on 4 vCPUs (Intel Xeon).", "checks of the proposed structures with the learned potential PET-MAD and D3(BJ), 2 runs (117 atoms): 341 to 1,505 s each on 8 vCPUs (AMD EPYC).", "r²SCAN+rVV10 search for saddles and their ends in the DFT code, with the learned potential PET-MAD choosing the steps, 2 runs (117 atoms): 1,456 to 4,792 s each on 32 vCPUs (AMD EPYC, Intel Xeon).", "rev-vdW-DF2 single point of a molecule in the DFT code, with a search for lower electronic states, 2 runs (2 to 14 atoms): 13 to 47 s each on 8 vCPUs (AMD EPYC, Intel Xeon).", "optB88-vdW single point of a molecule in the DFT code, with a search for lower electronic states, 2 runs (2 to 14 atoms): 13 to 49 s each on 8 vCPUs (AMD EPYC, Intel Xeon).", "HSE06-D3(BJ) single point of a molecule in the DFT code, with a search for lower electronic states, 2 runs (2 to 14 atoms): 14 to 166 s each on 8 vCPUs (AMD EPYC, Intel Xeon).", "ωB97M-V single point of a molecule in the DFT code, with a search for lower electronic states, 2 runs (2 to 14 atoms): 92 to 341 s each on 8 vCPUs (Intel Xeon).", "rev-vdW-DF2 single point, with a search for lower electronic states, 2 runs (103 to 117 atoms): 32 to 37 s each on 16 vCPUs (AMD EPYC).", "optB88-vdW single point, with a search for lower electronic states, 2 runs (103 to 117 atoms): 40 to 139 s each on 16 vCPUs (AMD EPYC, Intel Xeon).", "HSE06-D3(BJ) single point, with a search for lower electronic states (103 atoms): 17 s on one H200.", "ωB97M-V single point, with a search for lower electronic states (103 atoms): 27 s on one H200.", "rev-vdW-DF2 single points on 3 structures in the DFT code, with a search for lower electronic states (117 atoms): 253 s on 16 vCPUs (AMD EPYC).", "optB88-vdW single points on 3 structures in the DFT code, with a search for lower electronic states (117 atoms): 126 s on 16 vCPUs (AMD EPYC).", "HSE06-D3(BJ) single points on 3 structures in the DFT code, with a search for lower electronic states (117 atoms): 1,056 s on 16 vCPUs (Intel Xeon).", "ωB97M-V single points on 3 structures in the DFT code, with a search for lower electronic states (117 atoms): 1,392 s on 16 vCPUs (AMD EPYC).", "rev-vdW-DF2 single points on 4 structures in the DFT code, with a search for lower electronic states (117 atoms): 446 s on 16 vCPUs (Intel Xeon).", "optB88-vdW single points on 4 structures in the DFT code, with a search for lower electronic states (117 atoms): 186 s on 16 vCPUs (AMD EPYC).", "HSE06-D3(BJ) single points on 4 structures in the DFT code, with a search for lower electronic states (117 atoms): 675 s on 16 vCPUs (AMD EPYC).", "ωB97M-V single points on 4 structures in the DFT code, with a search for lower electronic states (117 atoms): 4,360 s on 16 vCPUs (Intel Xeon).", "r²SCAN+rVV10 force constants by finite differences in the DFT code, 8 runs (103 to 117 atoms): 55 to 2,383 s each on 16 vCPUs (AMD EPYC, Intel Xeon).", "r²SCAN+rVV10 force constants by finite differences in the DFT code, 2 runs (2 to 14 atoms): 111 to 980 s each on 8 vCPUs (Intel Xeon).", "HSE06-D3(BJ) single point, with a search for lower electronic states (117 atoms): 336 s on 16 vCPUs (Intel Xeon).", "ωB97M-V single point, with a search for lower electronic states (117 atoms): 1,346 s on 16 vCPUs (Intel Xeon)."]}